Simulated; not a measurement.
{"formula": "CsCd2", "space_group": "Imma", "property": "Bader charges", "method": {"name": "r²SCAN, with Bader's analysis of the density", "program": "our DFT code", "known_error": "In our tests on over 100 crystals, our DFT code's and VASP's mean charges of an element differed by 0.01 e in the median, and by about 0.3 e at most, in perchlorates, where our DFT code's match a calculation with all the electrons."}, "notes": ["A Bader charge is not an oxidation state: in a salt it's usually smaller, and in an alloy it also counts how the atoms share the space.", "Our own script averages the atoms' charges, and gives any maximum of the density on a bond between two like atoms of a non-metal or metalloid to those atoms.", "Electrons between the atoms, as in an electride, count as an atom's unless the density has a maximum there."], "structure": {"cell": {"a": 5.507, "b": 9.167, "c": 8.825}, "sites": [["Cs", "4e", 0, 0.25, 0.0733], ["Cd", "8h", 0, 0.084, 0.6675]], "relaxed_in": "r²SCAN", "starting_structure": "a calculated one, made by putting other elements into a structure from the Materials Project or the Crystallography Open Database and relaxing it with the learned potential PET-OMat"}, "values": {"mean_charges_e": {"Cs": 0.63, "Cd": -0.32}, "mean_basin_volumes_Å3": {"Cs": 39.3, "Cd": 36.0}}, "ground_state": {"method": "r²SCAN", "program": "our DFT code", "energy_above_hull_meV_per_atom": 59, "magnetic_order": "none"}, "run_times": {"this_property": ["Our DFT code, r²SCAN single point with Bader charges (6 atoms, 384 k-points): 35 s on 4 vCPUs (Intel Xeon)."]}}